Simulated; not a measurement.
{"formula": "Y2V2Fe15", "space_group": "R-3m", "property": "magnetic ground state among collinear orders", "method": {"name": "r²SCAN", "program": "dft", "known_error": "On metals of V to Ni other than oxides and halides in our tests, it told rightly whether a magnet has a net moment or is an antiferromagnet in 82 of 96, made strong magnets' net moments 14% too large on average, and gave moments to 13 of 22 that have no magnetic order. Its competing phases and elements may have used any of our builds. Put on one zero, their energies agreed within 0.13 meV per atom in nine of ten, but about one magnetic run in fifty ended in another state."}, "notes": ["The moments are spins alone, and a site's is that within a sphere whose radius is about 0.4 of its atom's shortest bond.", "A label such as Fe1 counts that element's sites, in the structure's order.", "Moments that are too large can reverse the polarisation's sign, as they do in iron.", "r²SCAN puts the magnetic metals Cr, Fe and Co too low in energy beside many of their compounds, so one that has been made can seem unstable, most of all where that element is among its competing phases.", "In our tests r²SCAN made most magnetic metals' net moments too large, a few by over half. A weak moment can be several times too large, and even a large one may not be real."], "caution": "Some of these results are doubtful; see the notes after them.", "structure": {"cell": {"a": 8.526, "c": 12.627}, "sites": [["Y", "6c", 0, 0, 0.3471], ["V", "6c", 0, 0, 0.0987], ["Fe", "9d", 0.5, 0, 0.5], ["Fe", "18f", 0.2986, 0, 0], ["Fe", "18h", 0.166, 0.834, 0.1751]], "relaxed_in": "r²SCAN", "starting_structure": "a calculated one from the Alexandria database"}, "values": {"magnetic_order": "ferrimagnetic", "kind_of_order_is_decided_in_this_method": true, "net_moment_μB_per_formula_unit": 32.76, "magnetisation_T": 1.44, "site_moments_μB": {"Y": -0.36, "V": -1.85, "Fe1": 2.53, "Fe2": 2.85, "Fe3": 2.72}, "spin_polarisation_at_fermi_level_percent": -32, "list_of_orders": [{"order": "the ground state's order (spins opposed in none of the Fe1–Fe3 pairs at 2.46 Å, none of the Fe1–Fe2 pairs at 2.47 Å and all of the Fe1–V pairs at 2.61 Å)", "energy_meV_per_magnetic_atom": 0}, {"order": "spins opposed in none of the Fe1–Fe3 pairs at 2.46 Å, 1/3 of the Fe1–Fe2 pairs at 2.47 Å and all of the Fe1–V pairs at 2.61 Å", "energy_meV_per_magnetic_atom": 119}, {"order": "spins opposed in 1/3 of the Fe1–Fe3 pairs at 2.46 Å, 1/6 of the Fe1–Fe2 pairs at 2.47 Å and all of the Fe1–V pairs at 2.61 Å (1.4 μB on V)", "energy_meV_per_magnetic_atom": 149}, {"order": "spins opposed in all of the Fe1–Fe3 pairs at 2.46 Å, 2/3 of the Fe1–Fe2 pairs at 2.47 Å and none of the Fe1–V pairs at 2.61 Å (1.4 μB on V)", "energy_meV_per_magnetic_atom": 250}]}, "ground_state": {"method": "r²SCAN", "program": "dft", "energy_above_hull_meV_per_atom": 55}, "notes_on_the_results": {"notes": ["By their coarse meshes of k-points, the list's energies can be several meV off.", "The polarisation is averaged over about 0.1 eV, and is negative since it favours the minority spin.", "Spins are parallel out to 2.56 Å, and opposed in all of the Fe1–V pairs at 2.61 Å and in all of the Fe3–V pairs at 2.63 Å.", "This is the lowest state found from 80 collinear starts. The list's distances and energies, per V or Fe atom, are from rougher runs with fewer k-points, on the structure relaxed from parallel spins. Some spins of a parallel start turned over by themselves, so there is no relaxed parallel state to compare with. The list leaves out further states, from +167 up."]}}